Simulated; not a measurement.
{"formula": "MgO", "space_group": "Fm-3m", "property": "relaxed structure and ground state", "method": {"name": "MS2", "program": "VASP 6.6.1", "in_general": "The crystal is relaxed with density functional theory in VASP, a plane-wave PAW code, using MS2, a meta-GGA functional, with spin. DFT starts from a learned potential's guess (PET-MAD or PET-OMat) where that lies near the starting structure, and from the starting structure too where the guess goes far. A few collinear magnetic orders are tried wherever a moment survives, and the relaxation keeps the starting symmetry unless such an order lowers it. All this is at 0 K, for perfectly ordered crystals, without zero-point energy, spin–orbit coupling, a Hubbard U or long-range dispersion forces. VASP gives the energies, forces and stresses, and our own optimiser moves the atoms and the cell, with the stress corrected for the finite cutoff. In our tests, runs on one structure settled in states up to 0.17 eV per atom apart, and volumes were up to 8% too small."}, "structure": {"cell": {"a": 4.196}, "sites": [["Mg", "4a", 0, 0, 0], ["O", "4b", 0.5, 0.5, 0.5]], "relaxed_in": "MS2", "starting_structure": "a measured one from the Crystallography Open Database", "before_relaxation": {"space_group": "Fm-3m", "cell": {"a": 4.212}, "sites": [["Mg", "4a", 0, 0, 0], ["O", "4b", 0.5, 0.5, 0.5]]}}, "values": {"volume_Å3_per_atom": 9.24, "density_g_per_cm3": 3.62, "formation_energy_eV_per_atom": -2.813, "band_gap_eV": 5.23, "least_direct_gap_eV": 5.23, "magnetic_order": "none"}, "measured": ["Measured at 298 K: a = 4.212 Å (Fiquet et al., Physics and Chemistry of Minerals, 1999; COD 9006768). The relaxed volume is 1.1% smaller."], "notes_on_the_results": {"notes": ["Relaxed MgO: space group Fm-3m, 2 atoms in the primitive cell, 9.24 Å³ per atom, 3.62 g/cm³", "Neighbours: Mg has 6 O at 2.10 Å [MgO₆ octahedron]. O has 6 Mg at 2.10 Å. The shortest Mg–Mg distance is 2.97 Å.", "Formation energy: −2.813 eV per atom, from hcp Mg (space group P6_3/mmc) and O₂ molecules.", "Magnetism: no moments survive from a start with parallel spins.", "Band gap (MS2): 5.23 eV, direct, at Γ."]}, "run_times": {"this_calculation": ["VASP, MS2 single point, 2 runs (2 atoms): 15 s (10×10×10 k-mesh) and 16 s (6×6×6 k-mesh, spin-polarised, light settings) on 4 vCPUs (AMD EPYC).", "The learned potential PET-OMat, finite-difference Hessian to precondition DFT's relaxation (2 atoms): 10 s on 4 vCPUs (AMD EPYC).", "VASP, MS2 relaxation (2 atoms, 6×6×6 k-mesh, 3 steps): 25 s on 4 vCPUs (AMD EPYC).", "VASP, MS2 single point with band energies (2 atoms, 8×8×8 k-mesh, bands at 110 k-points): 33 s on 4 vCPUs (AMD EPYC).", "Together these used 6.6 vCPU-minutes."]}}